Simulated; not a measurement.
{"formula": "CuSO4", "space_group": "P-42c", "property": "relaxed structure and formation energy", "method": {"name": "r²SCAN", "program": "dft", "known_error": "On oxides and halides in our tests, it missed measured formation enthalpies by 0.07 eV per atom and volumes by 1% on average. Its competing phases and elements may have used any of our builds. Put on one zero, their energies agreed within 0.13 meV per atom in nine of ten, but about one magnetic run in fifty ended in another state."}, "notes": ["The hull is built from a list of measured and predicted phases of these elements, in the same method. Most of those were relaxed by a learned potential and then loosely by DFT, which in a few left the potential's cell as it was.", "In our tests the cohesive energies of 22 transition metals missed by 0.4 eV per atom on average, and a compound carries its elements' errors in proportion.", "The formation energy is relative to fcc Cu, orthorhombic S₈ and O₂ molecules.", "r²SCAN can choose the wrong magnetic order, or give one to a crystal that really has none."], "caution": "Some of these results are doubtful; see the notes after them.", "structure": {"cell": {"a": 4.955, "c": 6.252}, "sites": [["Cu", "2e", 0, 0, 0], ["S", "2b", 0.5, 0, 0.25], ["O", "8n", 0.1741, 0.3246, 0.6154]], "relaxed_in": "r²SCAN", "before_relaxation": {"source": "a calculated one from the Alexandria database", "space_group": "P-42c", "cell": {"a": 4.684, "c": 7.476}, "sites": [["Cu", "2e", 0, 0, 0], ["S", "2b", 0.5, 0, 0.25], ["O", "8n", 0.1861, 0.3153, 0.6362]]}}, "values": {"formation_energy_eV_per_atom": -1.109, "energy_above_hull_meV_per_atom": 110, "cohesive_energy_eV_per_atom": 4.14, "band_gap_eV": 0.93, "gap_is_direct": false, "least_direct_gap_eV": 1.13, "density_g_per_cm3": 3.45, "volume_Å3_per_atom": 12.79, "magnetic_order": "antiferromagnetic", "kind_of_order_is_decided_in_this_method": true, "net_moment_μB_per_formula_unit": 0.0, "dimensions_of_bonding": 3, "is_polar": false, "nearest_neighbours_Å": {"S–O": 1.49, "Cu–O": 1.96}, "neighbours": {"Cu": "4 O at 1.96 Å [CuO₄, with angles of 98 and 137°]", "S": "4 O at 1.49 Å", "O": "1 S at 1.49 Å and 1 Cu at 1.96 Å (S–O–Cu 116°)"}, "shortest_distances_of_other_pairs_Å": {"Cu–Cu": 3.13}, "lowest_mixture_of_other_formulas": [{"formula": "CuS2O7", "space_group": "P-1", "share_of_atoms": 0.556, "formation_energy_eV_per_atom": -1.213, "structure_is_by_analogy": true}, {"formula": "Cu2O(SO4)", "space_group": "C2/m", "share_of_atoms": 0.444, "formation_energy_eV_per_atom": -1.089, "structure_is_from": "the Materials Project"}], "energy_above_that_mixture_meV_per_atom": 48}, "measured": ["Measured on CuSO4 (Pnma): cohesive energy 2385.2 kJ/mol (298 K).", "Measured on CuSO4 (Pnma): cohesive energy 4.1201 eV per atom (standard enthalpy of atomisation at 298 K).", "Measured on CuSO4 (Pnma): cohesive energy 2385.2 kJ/mol (298.15 K, atomisation enthalpy at 298 K).", "Measured on CuSO4 (chalcocyanite, Pnma): density 3.89 g/cm³ (calculated from the cell, X-ray cell).", "Measured on CuSO4 (Pnma): formation enthalpy -178.7 kcal/mol.", "Measured on CuSO4 (chalcocyanite, Pnma): formation enthalpy -184.36 kcal/mol.", "Measured on CuSO4 (Pnma): formation enthalpy -771.4 kJ/mol (298 K).", "Measured on CuSO4 (Pnma): volume 11.30 Å³/atom (diffraction)."], "notes_on_the_results": {"notes": ["DFT reaches this structure both by itself and after a learned potential has taken the relaxation's first steps. No distortion of lower symmetry was looked for, except any that an order of spins or orbitals brings, so the crystal may be unstable against one.", "The crystal's relaxation moved far from the starting structure.", "Through its 4 O, Cu shares corners with 4 S. Through its 4 O, S shares corners with 4 Cu.", "The crystal lies 110 meV per atom above another structure of this formula, a measured one (COD 9009830) in space group Pnma. That structure has a formation energy of −1.219 eV per atom and 11.3 Å³ per atom, and is listed with 24 atoms in its primitive cell. On its own mesh of k-points, that structure's gap is 1.1 eV in r²SCAN (a full calculation may find another magnetic order, and a gap that differs by about 1 eV).", "The band gap is indirect, from R to A. The least direct gap lies at a point near k = (0.35, 0.15, 0). Here k is in the reciprocal axes of the conventional cell.", "Without a U, the gap in r²SCAN of a compound with moments on an open d shell can be several times too narrow."]}, "run_times": {"relaxation_and_ground_state": ["The learned potential PET-MAD, first guess at the structure, which DFT may not use (12 atoms): 9 s on 4 vCPUs (AMD EPYC).", "r²SCAN single point, 23 runs: from 9 s (12 atoms, 72 k-points, light settings) to 46 s (12 atoms, 256 k-points, spin-polarised) on 4 vCPUs (Intel Xeon), summing to 11 min.", "r²SCAN single point (24 atoms, 75 k-points, spin-polarised, light settings): 7 s on 16 vCPUs (AMD EPYC).", "r²SCAN relaxation, 2 runs (12 atoms, spin-polarised): 12 s (108 k-points, 2 steps) and 36 s (294 k-points, 10 steps) on 16 vCPUs (Intel Xeon).", "r²SCAN relaxation, 2 runs (12 atoms, spin-polarised): 29 s (64 k-points, 2 steps) and 34 s (75 k-points, 7 steps) on 4 vCPUs (Intel Xeon).", "r²SCAN single point with band energies, 2 runs (12 atoms, 256 k-points, spin-polarised): 23 s (bands at 128 k-points) and 36 s (bands at 57 k-points) on 16 vCPUs (Intel Xeon).", "Together these used 78 vCPU-minutes."]}}